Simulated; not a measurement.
{"material": "amorphous Al₀.₈Hf₀.₂O₁.₆ on Si", "family": "amorphous insulators on silicon, germanium and other cubic channels", "design": {"channel": "Si", "host": "Al", "guest": "Hf", "share": 0.2, "nitrogen": 0}, "what": "one periodic stack of amorphous Al₀.₈Hf₀.₂O₁.₆ and Si(001), with two interfaces", "formula": "Al40Hf10O96Si88", "method": "A stack is periodic, with two abrupt interfaces on Si(001), and has no native oxide, interlayer, hydrogen or fixed charge. The insulator has just enough extra anions to take the electrons of the faces' cut bonds. The insulator was melted and quenched between the faces by the learned potential PET-MAD, with every mass set to 25 u, under restraints that keep the channel whole, its back bonds free of anions, the anions apart and the film unpolarised. Then r²SCAN relaxed it for up to about eight steps at one k-point, with the channel's inner planes held, and lined up the two sides by the potentials at their atoms. The insulator's edges are medians over 6 cells of the glass alone, which PET-MAD quenched and r²SCAN relaxed. They are from PBE0 with 1/ε∞ of exact exchange, in one snapshot of PET-MAD's zero-point and 300 K vibrations. The channel's edges are HSE06's at r²SCAN's lattice, with the valence edge raised as spin–orbit coupling raises r²SCAN's. The code is our DFT code, but for the channel's lattice and spin–orbit shift and the glass's ε∞, which are VASP's.", "check_against_measurements": {"summary": "This method failed its check, against internal photoemission from one group on 12 channels and photoemission from seven groups on silicon. Between channels, a change in the insulator's conduction edge over the channel's valence edge was 0.68 eV off (root mean square), where 0.5 was allowed and predicting no change gives 0.70. A change of insulator was 0.69 eV off for electrons, against 0.64, and 0.87 for holes, against 0.92. Without silica, both were about twice as far off as predicting no change. Against internal photoemission, the conduction edges of insulators other than silica lay 0.5 eV too low on silicon, on average, and 0.5 eV too high on germanium. Barriers for holes were 0.7 eV too high on average, and Al₂O₃'s and HfO₂'s on silicon 0.9 to 2.3 eV too high. Nine of the alloy channels weren't compared, SiGe among them. The channel's gap, which the barrier for electrons subtracts, is unchecked, as are the density, the permittivity and the bonds.", "properties": {}}, "caveats": ["The potential feels no long-range field, and it sets where the ions near the interface end up, and so the interface's dipole. Melting eight pairs again in r²SCAN moved their mean barriers by up to 0.7 eV, and the standard errors leave that out.", "A stack has a gap if r²SCAN gives it over 0.3 eV at its one k-point. The others are averaged in, and the mean is unsound if they are the majority.", "By our own rule, a cell is partly crystallised if its cations' strongest Bragg peak is over half a perfect crystal's. Glassy ones have 0.15 to 0.4 of it, and some lie between.", "The hybrid's gaps of these glasses can miss those of real films by about 2 eV either way. Silica's is 9.9 eV against a measured 8.9 (Afanas'ev and Stesmans, 2000)."], "why_null": "On silicon, melts by this potential put the conduction edges of Al₂O₃, AlN and ZrO₂ 0.9 to 1.7 eV below those from internal photoemission, so such melts' barriers are left null where the cations are mostly Al or mostly Zr.", "against_photoemission": "This very pair wasn't compared. In the check's Al₂O₃ on Si, the insulator's conduction edge over the channel's valence edge is 1.37 eV below the median of 4 series of measurements (whose values span 0.6 eV), and the barrier for holes is 1.87 eV above the median of 6 series of measurements (whose values span 1.0 eV). This design may miss by another amount.", "this_stack": {"electron_barrier_ev": null, "hole_barrier_ev": null, "r2scan_gap_at_one_k_point_ev": 1.226}, "mean_of_all_stacks": {"electron_barrier_ev": null, "hole_barrier_ev": null, "percent_with_a_gap": 100.0}, "partly_crystallised": false, "strongest_bragg_peak_of_the_cations": 0.221, "mean_atom_of_the_channel_faces": {"bonds_to_insulator_anions": 2.0, "bonds_to_insulator_cations": 0.0, "bonds_along_the_face": 0.0, "share_with_under_four_bonds": 0.0}, "largest_force_left_ev_angstrom": 0.024, "quench_ps": 13.8, "structure_from_learned_potential": {"lattice_angstrom": [[10.88, 0.0, 0.0], [0.0, 10.88, 0.0], [0.0, 0.0, 30.85]], "sites_fractional": [["Si", 0.0213, 0.028, 0.4383], ["Si", 0.2296, 0.2321, 0.4409], ["Si", 0.0223, 0.532, 0.441], ["Si", 0.2343, 0.7365, 0.446], ["Si", 0.4979, 0.0258, 0.4419], ["Si", 0.7273, 0.2169, 0.4409], ["Si", 0.5132, 0.5236, 0.4429], ["Si", 0.7368, 0.7156, 0.4452], ["Si", 0.1234, 0.3789, 0.3992], ["Si", 0.3689, 0.1295, 0.3944], ["Si", 0.128, 0.8761, 0.3992], ["Si", 0.3727, 0.6294, 0.3989], ["Si", 0.6253, 0.3759, 0.4011], ["Si", 0.8744, 0.1259, 0.3949], ["Si", 0.6227, 0.8725, 0.4043], ["Si", 0.8755, 0.6257, 0.3954], ["Si", 0.9999, 0.2546, 0.353], ["Si", 0.2488, 0.998, 0.3524], ["Si", 0.001, 0.7543, 0.3533], ["Si", 0.2511, 0.5004, 0.3541], ["Si", 0.5011, 0.2546, 0.3535], ["Si", 0.7465, 0.9942, 0.3546], ["Si", 0.5015, 0.7524, 0.3551], ["Si", 0.7494, 0.4967, 0.3536], ["Si", 0.125, 0.125, 0.3086], ["Si", 0.375, 0.375, 0.3086], ["Si", 0.125, 0.625, 0.3086], ["Si", 0.375, 0.875, 0.3086], ["Si", 0.625, 0.125, 0.3086], ["Si", 0.875, 0.375, 0.3086], ["Si", 0.625, 0.625, 0.3086], ["Si", 0.875, 0.875, 0.3086], ["Si", 0.0, 0.0, 0.2645], ["Si", 0.25, 0.25, 0.2645], ["Si", 0.0, 0.5, 0.2645], ["Si", 0.25, 0.75, 0.2645], ["Si", 0.5, 0.0, 0.2645], ["Si", 0.75, 0.25, 0.2645], ["Si", 0.5, 0.5, 0.2645], ["Si", 0.75, 0.75, 0.2645], ["Si", 0.125, 0.375, 0.2204], ["Si", 0.375, 0.125, 0.2204], ["Si", 0.125, 0.875, 0.2204], ["Si", 0.375, 0.625, 0.2204], ["Si", 0.625, 0.375, 0.2204], ["Si", 0.875, 0.125, 0.2204], ["Si", 0.625, 0.875, 0.2204], ["Si", 0.875, 0.625, 0.2204], ["Si", 0.0, 0.25, 0.1763], ["Si", 0.25, 0.0, 0.1763], ["Si", 0.0, 0.75, 0.1763], ["Si", 0.25, 0.5, 0.1763], ["Si", 0.5, 0.25, 0.1763], ["Si", 0.75, 0.0, 0.1763], ["Si", 0.5, 0.75, 0.1763], ["Si", 0.75, 0.5, 0.1763], ["Si", 0.125, 0.125, 0.1322], ["Si", 0.375, 0.375, 0.1322], ["Si", 0.125, 0.625, 0.1322], ["Si", 0.375, 0.875, 0.1322], ["Si", 0.625, 0.125, 0.1322], ["Si", 0.875, 0.375, 0.1322], ["Si", 0.625, 0.625, 0.1322], ["Si", 0.875, 0.875, 0.1322], ["Si", 0.0023, 0.9947, 0.0857], ["Si", 0.257, 0.2449, 0.0873], ["Si", 0.0044, 0.4954, 0.0884], ["Si", 0.2417, 0.7597, 0.0885], ["Si", 0.5087, 0.9945, 0.0873], ["Si", 0.748, 0.2516, 0.0905], ["Si", 0.5027, 0.499, 0.088], ["Si", 0.7548, 0.748, 0.0846], ["Si", 0.1312, 0.3693, 0.0444], ["Si", 0.3885, 0.1218, 0.043], ["Si", 0.1207, 0.8707, 0.0356], ["Si", 0.3791, 0.6391, 0.0508], ["Si", 0.6291, 0.3709, 0.0437], ["Si", 0.8729, 0.1295, 0.0478], ["Si", 0.6307, 0.8736, 0.0385], ["Si", 0.8859, 0.6181, 0.0418], ["Si", 0.9811, 0.2646, 0.0026], ["Si", 0.2756, 0.9882, 0.999], ["Si", 0.0328, 0.6947, 0.9896], ["Si", 0.2551, 0.5155, 0.0101], ["Si", 0.538, 0.2227, 0.9974], ["Si", 0.7484, 0.0217, 0.999], ["Si", 0.4717, 0.7702, 0.9988], ["Si", 0.7767, 0.4718, 0.0016], ["O", 0.6879, 0.3453, 0.8881], ["O", 0.0508, 0.048, 0.8941], ["O", 0.5073, 0.2709, 0.9464], ["Al", 0.7232, 0.4994, 0.9038], ["Al", 0.5958, 0.598, 0.5436], ["O", 0.5106, 0.7376, 0.5398], ["O", 0.4542, 0.3231, 0.6468], ["O", 0.9316, 0.2601, 0.6332], ["O", 0.4352, 0.9322, 0.5704], ["Al", 0.3276, 0.7133, 0.6374], ["O", 0.1296, 0.631, 0.455], ["O", 0.9584, 0.4963, 0.4865], ["O", 0.9117, 0.4232, 0.5722], ["O", 0.6696, 0.6306, 0.878], ["O", 0.9541, 0.9002, 0.7975], ["O", 0.0334, 0.4586, 0.6529], ["O", 0.3149, 0.1283, 0.5733], ["Al", 0.8609, 0.7806, 0.8188], ["Al", 0.8376, 0.0175, 0.7997], ["O", 0.3013, 0.3838, 0.5682], ["Al", 0.8953, 0.5743, 0.7532], ["Al", 0.392, 0.5302, 0.704], ["O", 0.5292, 0.4756, 0.576], ["O", 0.6327, 0.275, 0.7365], ["O", 0.7195, 0.6717, 0.5719], ["O", 0.5548, 0.5931, 0.7006], ["Al", 0.7005, 0.5479, 0.683], ["O", 0.0391, 0.2792, 0.8775], ["Hf", 0.8647, 0.5761, 0.5335], ["Al", 0.1643, 0.1632, 0.922], ["Al", 0.4078, 0.4329, 0.61], ["Al", 0.3921, 0.3846, 0.9332], ["O", 0.6814, 0.0546, 0.7832], ["Hf", 0.5632, 0.9447, 0.6588], ["O", 0.2445, 0.0691, 0.9573], ["Al", 0.1059, 0.8787, 0.7766], ["Hf", 0.5043, 0.6788, 0.8902], ["O", 0.2498, 0.3181, 0.9189], ["O", 0.5416, 0.1186, 0.8728], ["O", 0.6131, 0.1209, 0.4476], ["O", 0.3695, 0.6657, 0.735], ["O", 0.1251, 0.5353, 0.8715], ["O", 0.5071, 0.2536, 0.5343], ["Al", 0.1013, 0.5778, 0.6834], ["Hf", 0.0809, 0.8228, 0.6012], ["Al", 0.2802, 0.0812, 0.6284], ["O", 0.2657, 0.7511, 0.5861], ["Al", 0.5148, 0.7476, 0.7206], ["O", 0.4355, 0.8045, 0.6668], ["O", 0.6153, 0.6283, 0.4568], ["O", 0.1581, 0.0207, 0.7983], ["O", 0.8248, 0.7172, 0.7664], ["Al", 0.4533, 0.0841, 0.5395], ["O", 0.1539, 0.6046, 0.9859], ["O", 0.7343, 0.2523, 0.5729], ["Al", 0.7405, 0.1281, 0.5341], ["Al", 0.9089, 0.2489, 0.5752], ["O", 0.4512, 0.4828, 0.8928], ["O", 0.8357, 0.3277, 0.7942], ["O", 0.4148, 0.0557, 0.8043], ["Al", 0.8042, 0.7551, 0.6113], ["Hf", 0.5646, 0.941, 0.8215], ["O", 0.3618, 0.4557, 0.981], ["O", 0.628, 0.0953, 0.6889], ["O", 0.5962, 0.4478, 0.8067], ["O", 0.0996, 0.9446, 0.559], ["O", 0.4918, 0.8178, 0.7765], ["O", 0.8724, 0.1142, 0.7432], ["O", 0.648, 0.1262, 0.9749], ["Al", 0.9866, 0.6013, 0.8931], ["Al", 0.0911, 0.1124, 0.8413], ["O", 0.065, 0.2122, 0.5511], ["O", 0.3786, 0.317, 0.8341], ["O", 0.242, 0.1483, 0.8663], ["O", 0.0211, 0.1859, 0.9588], ["O", 0.9315, 0.1363, 0.8222], ["Al", 0.9231, 0.0772, 0.9272], ["O", 0.1274, 0.1279, 0.4547], ["O", 0.4578, 0.4848, 0.4912], ["O", 0.0606, 0.2847, 0.7212], ["Al", 0.887, 0.4217, 0.6284], ["O", 0.3122, 0.1813, 0.7353], ["O", 0.9636, 0.9909, 0.4844], ["O", 0.8808, 0.3684, 0.9864], ["O", 0.6719, 0.8774, 0.6104], ["O", 0.1892, 0.7414, 0.7975], ["O", 0.809, 0.7166, 0.4912], ["O", 0.9499, 0.7005, 0.5799], ["Al", 0.2931, 0.0475, 0.7668], ["O", 0.4074, 0.3877, 0.7309], ["O", 0.7701, 0.4921, 0.7327], ["Hf", 0.8616, 0.3012, 0.8609], ["Al", 0.1111, 0.6, 0.8165], ["Al", 0.0173, 0.0571, 0.532], ["Al", 0.6953, 0.3905, 0.7701], ["Al", 0.3572, 0.8067, 0.5412], ["O", 0.176, 0.7212, 0.6641], ["O", 0.2158, 0.4933, 0.7084], ["O", 0.1873, 0.2244, 0.6339], ["O", 0.9685, 0.6905, 0.8455], ["O", 0.492, 0.8483, 0.8686], ["O", 0.4251, 0.0181, 0.488], ["O", 0.6482, 0.8488, 0.7058], ["O", 0.7402, 0.4465, 0.6439], ["Hf", 0.4735, 0.2292, 0.699], ["Al", 0.1773, 0.8726, 0.6926], ["O", 0.8795, 0.4782, 0.8875], ["O", 0.8014, 0.1557, 0.9], ["O", 0.4162, 0.6239, 0.8303], ["O", 0.9801, 0.6882, 0.9406], ["O", 0.2352, 0.479, 0.8021], ["Hf", 0.2258, 0.3546, 0.7524], ["Al", 0.5891, 0.8744, 0.5606], ["O", 0.7101, 0.5205, 0.9588], ["O", 0.1178, 0.2612, 0.8001], ["O", 0.3735, 0.8793, 0.9867], ["O", 0.5019, 0.7047, 0.9535], ["O", 0.879, 0.0878, 0.5588], ["O", 0.7008, 0.482, 0.5237], ["Al", 0.7134, 0.1342, 0.7351], ["Al", 0.3889, 0.36, 0.5173], ["Al", 0.2064, 0.2506, 0.5743], ["O", 0.039, 0.8696, 0.7217], ["O", 0.9225, 0.8516, 0.6419], ["Al", 0.4605, 0.462, 0.8337], ["O", 0.1862, 0.9535, 0.6437], ["O", 0.4143, 0.0703, 0.6599], ["O", 0.2646, 0.9123, 0.7374], ["O", 0.3655, 0.5579, 0.6441], ["Al", 0.3565, 0.7164, 0.7886], ["O", 0.6224, 0.0218, 0.5383], ["Al", 0.6367, 0.1995, 0.9104], ["Al", 0.0635, 0.2929, 0.6639], ["Hf", 0.8659, 0.7997, 0.704], ["O", 0.7753, 0.2263, 0.4906], ["Al", 0.3996, 0.1601, 0.8487], ["O", 0.8427, 0.9788, 0.9613], ["Al", 0.6312, 0.3573, 0.5524], ["Hf", 0.1935, 0.363, 0.8562], ["O", 0.2833, 0.2816, 0.4869], ["O", 0.9717, 0.6418, 0.7078], ["Al", 0.9656, 0.2338, 0.7693], ["O", 0.7744, 0.6836, 0.6632], ["O", 0.7502, 0.893, 0.833], ["O", 0.2847, 0.7844, 0.4924], ["O", 0.0101, 0.5171, 0.7836]]}, "structure_after_r2scan": {"lattice_angstrom": [[10.88, 0.0, 0.0], [0.0, 10.88, 0.0], [0.0, 0.0, 30.85]], "sites_fractional": [["Si", 0.0212, 0.0299, 0.4371], ["Si", 0.2302, 0.2331, 0.4395], ["Si", 0.0202, 0.5303, 0.4395], ["Si", 0.2283, 0.7382, 0.4451], ["Si", 0.4968, 0.0255, 0.4414], ["Si", 0.7263, 0.216, 0.4411], ["Si", 0.5144, 0.5251, 0.4426], ["Si", 0.7367, 0.7155, 0.4438], ["Si", 0.123, 0.3792, 0.3985], ["Si", 0.3684, 0.1283, 0.3938], ["Si", 0.1257, 0.8771, 0.3984], ["Si", 0.3711, 0.6306, 0.3997], ["Si", 0.6257, 0.3762, 0.4016], ["Si", 0.873, 0.1272, 0.3947], ["Si", 0.6219, 0.8726, 0.4048], ["Si", 0.8727, 0.6237, 0.3945], ["Si", 0.9998, 0.2542, 0.3525], ["Si", 0.2481, 0.9975, 0.3518], ["Si", 0.9999, 0.7533, 0.3528], ["Si", 0.2514, 0.5008, 0.3538], ["Si", 0.501, 0.2541, 0.3533], ["Si", 0.7461, 0.9941, 0.3545], ["Si", 0.5017, 0.7516, 0.3551], ["Si", 0.7482, 0.4956, 0.3528], ["Si", 0.125, 0.125, 0.3086], ["Si", 0.375, 0.375, 0.3086], ["Si", 0.125, 0.625, 0.3086], ["Si", 0.375, 0.875, 0.3086], ["Si", 0.625, 0.125, 0.3086], ["Si", 0.875, 0.375, 0.3086], ["Si", 0.625, 0.625, 0.3086], ["Si", 0.875, 0.875, 0.3086], ["Si", 0.0, 0.0, 0.2645], ["Si", 0.25, 0.25, 0.2645], ["Si", 0.0, 0.5, 0.2645], ["Si", 0.25, 0.75, 0.2645], ["Si", 0.5, 0.0, 0.2645], ["Si", 0.75, 0.25, 0.2645], ["Si", 0.5, 0.5, 0.2645], ["Si", 0.75, 0.75, 0.2645], ["Si", 0.125, 0.375, 0.2204], ["Si", 0.375, 0.125, 0.2204], ["Si", 0.125, 0.875, 0.2204], ["Si", 0.375, 0.625, 0.2204], ["Si", 0.625, 0.375, 0.2204], ["Si", 0.875, 0.125, 0.2204], ["Si", 0.625, 0.875, 0.2204], ["Si", 0.875, 0.625, 0.2204], ["Si", 0.0, 0.25, 0.1763], ["Si", 0.25, 0.0, 0.1763], ["Si", 0.0, 0.75, 0.1763], ["Si", 0.25, 0.5, 0.1763], ["Si", 0.5, 0.25, 0.1763], ["Si", 0.75, 0.0, 0.1763], ["Si", 0.5, 0.75, 0.1763], ["Si", 0.75, 0.5, 0.1763], ["Si", 0.125, 0.125, 0.1322], ["Si", 0.375, 0.375, 0.1322], ["Si", 0.125, 0.625, 0.1322], ["Si", 0.375, 0.875, 0.1322], ["Si", 0.625, 0.125, 0.1322], ["Si", 0.875, 0.375, 0.1322], ["Si", 0.625, 0.625, 0.1322], ["Si", 0.875, 0.875, 0.1322], ["Si", 0.0013, 0.9944, 0.0855], ["Si", 0.2551, 0.2459, 0.0873], ["Si", 0.0024, 0.4963, 0.0882], ["Si", 0.2414, 0.7594, 0.0884], ["Si", 0.5066, 0.9959, 0.0867], ["Si", 0.7469, 0.2515, 0.0902], ["Si", 0.5015, 0.4994, 0.0881], ["Si", 0.7537, 0.7486, 0.0845], ["Si", 0.1271, 0.3683, 0.0441], ["Si", 0.3833, 0.1218, 0.0422], ["Si", 0.1182, 0.8695, 0.035], ["Si", 0.3767, 0.637, 0.0503], ["Si", 0.6254, 0.3703, 0.0433], ["Si", 0.8696, 0.1271, 0.0474], ["Si", 0.6261, 0.8714, 0.0377], ["Si", 0.8827, 0.6181, 0.041], ["Si", 0.9762, 0.2632, 0.0026], ["Si", 0.273, 0.9853, 0.9985], ["Si", 0.0298, 0.6949, 0.9896], ["Si", 0.2497, 0.5156, 0.01], ["Si", 0.5319, 0.2232, 0.997], ["Si", 0.7421, 0.0215, 0.9988], ["Si", 0.4666, 0.767, 0.998], ["Si", 0.7739, 0.4699, 0.0017], ["O", 0.679, 0.346, 0.8876], ["O", 0.0406, 0.048, 0.8931], ["O", 0.5005, 0.2725, 0.9456], ["Al", 0.7158, 0.4992, 0.904], ["Al", 0.5812, 0.594, 0.5333], ["O", 0.4912, 0.7298, 0.5363], ["O", 0.454, 0.3238, 0.6456], ["O", 0.9305, 0.2573, 0.6321], ["O", 0.4366, 0.9242, 0.5712], ["Al", 0.3215, 0.7132, 0.6367], ["O", 0.1249, 0.6313, 0.4539], ["O", 0.9598, 0.491, 0.4858], ["O", 0.9103, 0.4199, 0.571], ["O", 0.6557, 0.6252, 0.8773], ["O", 0.9466, 0.9041, 0.7971], ["O", 0.0347, 0.4551, 0.6509], ["O", 0.3134, 0.1225, 0.5722], ["Al", 0.8547, 0.7821, 0.817], ["Al", 0.8293, 0.0206, 0.7988], ["O", 0.3017, 0.3801, 0.5673], ["Al", 0.8928, 0.5728, 0.7519], ["Al", 0.3862, 0.5301, 0.703], ["O", 0.5273, 0.4773, 0.5747], ["O", 0.6261, 0.2795, 0.7347], ["O", 0.6989, 0.7026, 0.5634], ["O", 0.5496, 0.5911, 0.6987], ["Al", 0.6953, 0.5445, 0.6813], ["O", 0.0295, 0.2815, 0.8768], ["Hf", 0.8639, 0.574, 0.5304], ["Al", 0.1572, 0.1567, 0.922], ["Al", 0.4064, 0.4343, 0.6091], ["Al", 0.3823, 0.3841, 0.9323], ["O", 0.6739, 0.0621, 0.7835], ["Hf", 0.5563, 0.9443, 0.6576], ["O", 0.2396, 0.0615, 0.9556], ["Al", 0.0963, 0.8822, 0.7748], ["Hf", 0.4916, 0.6761, 0.8888], ["O", 0.2412, 0.3123, 0.919], ["O", 0.5332, 0.1191, 0.8716], ["O", 0.6097, 0.123, 0.4475], ["O", 0.3654, 0.6661, 0.7339], ["O", 0.1168, 0.5359, 0.87], ["O", 0.5093, 0.2502, 0.5353], ["Al", 0.0955, 0.5753, 0.6827], ["Hf", 0.0736, 0.8183, 0.5999], ["Al", 0.2751, 0.0767, 0.6271], ["O", 0.2573, 0.7494, 0.5857], ["Al", 0.511, 0.7458, 0.7193], ["O", 0.4301, 0.8038, 0.6661], ["O", 0.6152, 0.6291, 0.4613], ["O", 0.1468, 0.0254, 0.7967], ["O", 0.8238, 0.717, 0.7647], ["Al", 0.4565, 0.0743, 0.5399], ["O", 0.151, 0.6049, 0.9846], ["O", 0.733, 0.2479, 0.5734], ["Al", 0.7364, 0.1227, 0.5345], ["Al", 0.9074, 0.2452, 0.5742], ["O", 0.421, 0.4819, 0.8885], ["O", 0.825, 0.335, 0.7941], ["O", 0.4033, 0.0524, 0.8038], ["Al", 0.7947, 0.7574, 0.6081], ["Hf", 0.5569, 0.9429, 0.8211], ["O", 0.3537, 0.4548, 0.9798], ["O", 0.6177, 0.0916, 0.6905], ["O", 0.5715, 0.4512, 0.803], ["O", 0.0939, 0.9396, 0.558], ["O", 0.4849, 0.8243, 0.7737], ["O", 0.865, 0.1195, 0.7429], ["O", 0.6413, 0.1266, 0.9743], ["Al", 0.9792, 0.6031, 0.8922], ["Al", 0.0811, 0.1138, 0.8409], ["O", 0.0644, 0.2087, 0.5502], ["O", 0.3649, 0.3106, 0.8304], ["O", 0.2323, 0.146, 0.8658], ["O", 0.0155, 0.1839, 0.9582], ["O", 0.9225, 0.1406, 0.8214], ["Al", 0.9146, 0.0774, 0.9269], ["O", 0.1272, 0.1299, 0.4539], ["O", 0.4655, 0.4861, 0.4928], ["O", 0.0549, 0.2853, 0.7205], ["Al", 0.8869, 0.4187, 0.6272], ["O", 0.304, 0.1816, 0.7344], ["O", 0.9631, 0.9902, 0.483], ["O", 0.8771, 0.3666, 0.9851], ["O", 0.6684, 0.8808, 0.6119], ["O", 0.1808, 0.7451, 0.7957], ["O", 0.8186, 0.7126, 0.4879], ["O", 0.9386, 0.6963, 0.5787], ["Al", 0.283, 0.0488, 0.7659], ["O", 0.4002, 0.3869, 0.7291], ["O", 0.7623, 0.4952, 0.7325], ["Hf", 0.8522, 0.3026, 0.8607], ["Al", 0.1083, 0.6025, 0.8157], ["Al", 0.0147, 0.0546, 0.5308], ["Al", 0.6816, 0.3962, 0.7698], ["Al", 0.3483, 0.8071, 0.5405], ["O", 0.1693, 0.7193, 0.6636], ["O", 0.2106, 0.4946, 0.7088], ["O", 0.1853, 0.2209, 0.6327], ["O", 0.9612, 0.689, 0.8435], ["O", 0.4896, 0.8473, 0.8676], ["O", 0.4243, 0.0166, 0.4877], ["O", 0.6465, 0.8442, 0.7044], ["O", 0.7399, 0.4409, 0.6433], ["Hf", 0.4666, 0.2294, 0.6978], ["Al", 0.1656, 0.8712, 0.6914], ["O", 0.8712, 0.4803, 0.8862], ["O", 0.793, 0.1563, 0.8994], ["O", 0.406, 0.6356, 0.8283], ["O", 0.977, 0.6893, 0.9398], ["O", 0.2422, 0.4813, 0.8034], ["Hf", 0.2206, 0.3556, 0.7529], ["Al", 0.5924, 0.8526, 0.5598], ["O", 0.7068, 0.5197, 0.9589], ["O", 0.1087, 0.2668, 0.7998], ["O", 0.3708, 0.8773, 0.9852], ["O", 0.4921, 0.6993, 0.9522], ["O", 0.8774, 0.0845, 0.5582], ["O", 0.7024, 0.481, 0.5254], ["Al", 0.7062, 0.139, 0.7349], ["Al", 0.3926, 0.3566, 0.5173], ["Al", 0.2066, 0.2471, 0.573], ["O", 0.027, 0.8673, 0.7203], ["O", 0.9161, 0.8492, 0.64], ["Al", 0.4304, 0.4678, 0.8281], ["O", 0.1785, 0.9511, 0.6425], ["O", 0.4078, 0.07, 0.659], ["O", 0.2511, 0.9135, 0.7365], ["O", 0.3591, 0.5574, 0.6433], ["Al", 0.3487, 0.7258, 0.7862], ["O", 0.6229, 0.0103, 0.5385], ["Al", 0.6283, 0.1992, 0.91], ["Al", 0.0618, 0.2896, 0.663], ["Hf", 0.8547, 0.7952, 0.7008], ["O", 0.7743, 0.2214, 0.4909], ["Al", 0.39, 0.1579, 0.8478], ["O", 0.8329, 0.9781, 0.96], ["Al", 0.6314, 0.357, 0.5549], ["Hf", 0.1867, 0.3623, 0.8576], ["O", 0.2879, 0.285, 0.4847], ["O", 0.9609, 0.6366, 0.7043], ["Al", 0.9575, 0.2385, 0.769], ["O", 0.7661, 0.679, 0.6587], ["O", 0.7419, 0.8926, 0.8304], ["O", 0.2717, 0.7886, 0.4921], ["O", 0.0162, 0.5184, 0.7796]]}, "definitions": "The barrier for holes is the channel's valence edge less the insulator's, and that for electrons is the insulator's conduction edge less the channel's. By our own rule, the glass's valence edge passes over one filled level for every 20 anions, which in oxides usually puts it 0.2 to 0.7 eV under the highest, and with nitrogen can put it further. Its conduction edge passes over up to as many empty levels that are spread over fewer than ten atoms.", "run_times": ["r²SCAN and HSE06 on the channel's crystal in our DFT code (8 atoms): 26 s on 16 vCPUs (Intel Xeon).", "melt, quench and vibrations of the glass with PET-MAD, 6 runs (117 atoms): 940 to 1,363 s each on 4 vCPUs (Intel Xeon).", "r²SCAN relaxation of the glass in our DFT code, 6 runs (117 atoms): 84 to 136 s each on 16 vCPUs (AMD EPYC).", "levels of the glass in our DFT code, once with HSE06 and twice with dielectric-dependent PBE0, 6 runs (117 atoms): 218 to 411 s each on 16 vCPUs (AMD EPYC).", "melt and quench of the insulator on the channel with PET-MAD, 10 runs (234 atoms): 643 to 3,903 s each on 16 vCPUs (AMD EPYC, Intel Xeon).", "r²SCAN relaxation of the stack in our DFT code, 10 runs (234 atoms): 98 to 256 s each on 16 vCPUs (AMD EPYC, Intel Xeon)."]}